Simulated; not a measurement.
{"formula": "FeCo3", "space_group": "P4/mmm", "property": "surface energy and work function", "of": {"face": "(0 0 1)", "terminations": ["Co, with Co at 1.37 Å and Co at 2.75 Å beneath it as cut", "Co, with Fe at 1.40 Å, Co at 2.83 Å and Fe at 4.26 Å beneath it as cut"]}, "method": {"name": "r²SCAN on a slab", "program": "dft", "known_error": "In our r²SCAN tests on four faces of Fe and Ni, work functions were 0.25 to 1.0 eV too low, and Fe's mean surface energy matched measurement; other magnets' are untested."}, "notes": ["The slab was started in the crystal's magnetic order, and no other was tried at the face.", "The surface stress is rough: in our test on one face of a metal, it went from 0.8 to 1.9 N/m with the mesh and the thickness.", "The moments are sizes, for each element's outermost atoms, however deep those lie. Each is within a sphere whose radius is about 0.4 of its atom's shortest bond, so a change in that bond at the face changes the value by that alone.", "The cut breaks 63.0 Co–Co (2.45 to 2.80 Å) and 12.6 Fe–Co (2.83 Å) bonds per nm², for the two new faces together.", "The slab's two sides differ, so its energy and stress are their means, and any pair of numbers is in the order of the terminations.", "The slab is bare and stoichiometric. A learned potential (PET-OMat) chose its cut and starting positions, from which r²SCAN relaxed it, with its middle held. A reconstruction may have been missed, and no other thickness was tried.", "The remaining notes are on the crystal's structure and ground state.", "r²SCAN puts the magnetic metals Cr, Fe and Co too low in energy beside many of their compounds, so one that has been made can seem unstable, most of all where that element is among its competing phases.", "r²SCAN can give a metal moments that are too large, or that the real one lacks, and can choose the wrong order."], "structure": {"cell": {"a": 2.817, "c": 11.271}, "sites": [["Fe", "2g", 0, 0, 0.1269], ["Co", "1c", 0.5, 0.5, 0], ["Co", "1d", 0.5, 0.5, 0.5], ["Co", "2g", 0, 0, 0.3781], ["Co", "2h", 0.5, 0.5, 0.2515]], "relaxed_in": "r²SCAN", "starting_structure": "a calculated one from the Alexandria database", "slab": {"atoms": 8, "thickness_A": 11.3, "surface_cell": {"a": 2.82, "b": 2.82, "gamma": 90.0}}}, "values": {"mean_surface_energy_J_per_m2": 2.75, "work_function_eV": [3.94, 4.0], "mean_tensile_surface_stress_averaged_over_directions_N_per_m": 2.7, "outer_atoms_move_out_from_slab_middle_A": [{"Co": -0.05}, {"Co": -0.07}], "moment_within_spheres_of_topmost_atoms_μB": [{"Co": 2.07, "Fe": 3.0}, {"Co": 1.96, "Fe": 2.91}], "their_moment_within_spheres_in_the_crystal_μB": [{"Co": 2.04, "Fe": 3.02}, {"Co": 1.97, "Fe": 3.02}]}, "ground_state": {"method": "r²SCAN", "program": "dft", "energy_above_hull_meV_per_atom": 1, "magnetic_order": "ferromagnetic"}, "notes_on_the_results": {"notes": ["Another cut of this face gives 2.71 J/m², as the mean of its two sides."]}, "run_times": {"this_property": ["The learned potential PET-OMat, first guess at the structure, which DFT may not use (8 atoms): 12 s on 4 vCPUs (AMD EPYC).", "The learned potential PET-OMat, screening and relaxations of candidate slabs, 3 runs (at most 96 atoms): from 21 s (1 face) to 3.5 min (15 faces) on 16 vCPUs (Intel Xeon), summing to 4.3 min.", "r²SCAN relaxation in a fixed cell, 4 runs (spin-polarised, cell with vacuum): from 12 s (8 atoms, 169 k-points, 4 steps) to 6.4 min (48 atoms, 40 k-points, 8 steps) on 16 vCPUs (AMD EPYC), summing to 10 min.", "r²SCAN single point, 5 runs (spin-polarised): from 25 s (8 atoms, 2,400 k-points) to 3.1 min (48 atoms, 70 k-points, cell with vacuum) on 16 vCPUs (AMD EPYC), summing to 7.5 min.", "r²SCAN single point, 2 runs (8 atoms, 400 k-points, spin-polarised, cell with vacuum): 40 s each on 4 vCPUs (AMD EPYC).", "Together these used 5.9 vCPU-hours.", "These runs were for 4 cuts of its faces together."]}}